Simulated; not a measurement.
{"formula": "Sr2MnHfO6", "space_group": "C2/m", "property": "magnetic ordering temperature, exchange couplings and magnons", "method": {"name": "r²SCAN+U (U = 1.7 eV on Mn) fit to collinear orders' energies, with a classical Monte Carlo", "program": "The DFT code and UppASD 6.0.2", "known_error": "On oxides and fluorides with a U it was mostly too low, and came within a quarter of the measured ordering temperature for 7 of 9 in our first test but only 1 of 11 in a second, where it gave 0.1 to 2 times the measured one, and it was far too high for a ferromagnetic iodide."}, "notes": ["These values belong to the calculated collinear order, which may well not be the real one, and another order would have others.", "The couplings are from the energies of collinear orders, with the relaxed crystal held. 18 runs were made, in cells of up to 40 atoms. The k-meshes have 16 to 36 points.", "The model leaves out anisotropy, which can hold a collinear order against a small gain.", "The Curie–Weiss temperature is much rougher than an ordering temperature, and can have the wrong sign where couplings compete.", "A coupling's neighbours are the number of such pairs that an atom of its first site has, on average.", "With the same couplings, quantum spins S would have mean-field and Curie–Weiss temperatures (S + 1)/S times as large as these classical ones.", "With a U the couplings and magnons may still be too strong. Classical spins order too low, which can hide that in the temperature.", "The values leave out spin–orbit coupling.", "The remaining notes are on the crystal's structure and ground state.", "In our tests on oxides, the gap in r²SCAN with a U missed measured ones by 0.5 eV on average, and was about as often too wide as too narrow.", "r²SCAN+U can choose the wrong magnetic order, or give one to a crystal that really has none."], "caution": "Some of these results are doubtful; see the notes after them.", "structure": {"cell": {"a": 9.652, "b": 5.572, "c": 5.593, "beta": 125.35}, "sites": [["Sr", "4i", 0.2505, 0, 0.7516], ["Mn", "2a", 0, 0, 0], ["Hf", "2d", 0, 0.5, 0.5], ["O", "4i", 0.2402, 0, 0.2764], ["O", "8j", 0.0186, 0.2406, 0.7786]], "relaxed_in": "r²SCAN+U (U = 1.7 eV on Mn)", "starting_structure": "a calculated one from the Alexandria database"}, "values": {"neel_temperature_K": null, "mean_field_temperature_K": null, "curie_weiss_temperature_K": -83, "model_keeps_the_order": false, "magnon_bandwidth_meV": null, "mean_spins_with_what_they_induce_μB": {"Mn": 3.0}, "chief_couplings": [{"pair": "Mn–Mn", "distance_Å": 5.57, "neighbours": 2, "spins": "opposed", "J_meV": -1.73}, {"pair": "Mn–Mn", "distance_Å": 5.57, "neighbours": 4, "spins": "half opposed", "J_meV": -1.48}, {"pair": "Mn–Mn", "distance_Å": 5.57, "neighbours": 4, "spins": "half opposed", "J_meV": -1.46}, {"pair": "Mn–Mn", "distance_Å": 5.59, "neighbours": 2, "spins": "opposed", "J_meV": -1.57}, {"pair": "Mn–Mn", "distance_Å": 7.87, "neighbours": 2, "spins": "parallel", "J_meV": -0.47}, {"pair": "Mn–Mn", "distance_Å": 7.89, "neighbours": 4, "spins": "parallel", "J_meV": -0.55}]}, "ground_state": {"method": "r²SCAN+U", "program": "dft", "energy_above_hull_meV_per_atom": 0, "magnetic_order": "antiferromagnetic"}, "notes_on_the_results": {"notes": ["They are fitted to E = −Σ J e·e over pairs of unit vectors, so a positive J favours parallel spins. There are 6 couplings, out to 7.9 Å, which take in those of longer bonds. The fit misses the energies by 0.13 meV per spin, where those energies span 14 meV per spin. One of the orders lies 1.1 meV per spin below the calculated order.", "All of one atom's couplings add up to: Mn +3.47 meV. In such a sum each counts as positive where it favours this order. In the model, parallel spins lie 12 meV per spin above this order, with the structure held.", "Cooled in UppASD, the model ends in another collinear order, 0.94 meV per spin below this order. That gain is 35.2% of the cooled state's energy. In that state the Mn–Mn pairs at 5.57 Å that are opposed in this order have a mean cosine of −0.33, and the Mn–Mn pairs at 5.57 Å that are parallel in this order have a mean cosine of 0.00.", "In a classical Monte Carlo (UppASD) the cooled state orders at 8.0 K, against 21 K in mean field. Since that state isn't the collinear order that was calculated, neither of its temperatures is given as a value.", "The remaining notes are on the crystal's structure and ground state.", "In rougher runs, whose k-points may differ, another magnetic order lies only 0.4 meV per Mn above the one that is given, and has a gap in r²SCAN+U that is about 0.4 eV wider."]}, "run_times": {"this_property": ["r²SCAN+U single point, 12 runs (spin-polarised): from 7 s (20 atoms, 36 k-points) to 24 s (40 atoms, 16 k-points) on 16 vCPUs (AMD EPYC), summing to 3.0 min.", "r²SCAN+U single point, 6 runs (20 atoms, spin-polarised): from 19 s (32 k-points) to 26 s (36 k-points) on 4 vCPUs (AMD EPYC), summing to 2.3 min.", "UppASD, classical Heisenberg Monte Carlo temperature scan with the model's ground state (2 spins and 18 couplings per cell, supercells of some thousands of spins): 33 s on 16 vCPUs (AMD EPYC).", "Together these used 66 vCPU-minutes."]}}